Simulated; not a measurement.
{"series": "Wet etching by H₂O₂, keeping its O–O bond, with 3 further water molecules: Si–OSiH₃, with F or CH₃ on the centre", "what_changes": "the number of CH₃ groups on the centre", "about": "These values are gathered from the members' own records, and the series may have further members that aren't given here. A pair of members is compared in the methods that have both. The methods disagree on it if two put it in opposite orders, each by more than any stated margin, and it's otherwise too close to tell if one is within that margin. Signs are counted likewise. A percentage is null where the mean size is within the margin. Agreement between methods doesn't show that they're right.", "quantities": [{"quantity": "the free-energy barrier at 25 °C, in kJ/mol, as the largest rise from the separate reactants, their complex or an intermediate", "methods_and_checks": ["Each cluster is a free molecule, whose name gives the bond that breaks after a dash, or as atoms 1 and 2 of its SMILES, and one step's rate isn't a film's etch rate. The functionals' values are def2-TZVPD single points by PySCF 2.15.1, in SMD water unless another continuum is named, on B3LYP-D4's structures, which a learned potential proposed, and with B3LYP-D4's vibrations. Any CCSD(T) is Psi4 1.11's DLPNO, with MP2's correction to the basis limit and ωB97M-V's solvation. The separate reactants are the cluster alone, and the etchant with its waters, each at 1 mol/L but for water, which is pure. Every method's barrier is along the path whose top is the lowest found by ωB97M-V, though it may start from a minimum beside that path, and every method's highest free energy is on that same path, which needn't be the lowest by the other methods. These calculations missed their check against measurements. ωB97M-V's barriers are 13 kJ/mol (17%) off on average for molecules in water, and order 49 of 53 clearly different pairs rightly, but its differences are about as far off as the measured ones are large. Against films' etch rates it's 27 kJ/mol (30%) off for Si, Ge and their compounds, and 44 (54%) too low for metals' oxides. It orders only 24 of 35 clear pairs of films rightly, and wrongly makes nitride faster than silica in dilute HF, and Ge slower than Si in H₂O₂."], "members": [{"member": "SiF₃–OSiH₃", "note": "Associative.", "ωB97M-V": 58.2, "PBE0-D3(BJ)": 64.2, "r²SCAN-D4": 50.2, "LC-ωPBE-D3(BJ)": 60.9, "CCSD(T)": 74.8, "ωB97M-V in C-PCM": 65.7}, {"member": "Si(CH₃)₃–OSiH₃", "note": "Associative.", "ωB97M-V": 136.5, "PBE0-D3(BJ)": 136.7, "r²SCAN-D4": 122.9, "LC-ωPBE-D3(BJ)": 140.3, "ωB97M-V in C-PCM": 149.2}], "agreement": {"margin": 4.0, "all methods": {"on_each_member's_sign": {"agree": 2, "disagree": 0}, "on_each_pair's_order": {"agree": 1, "disagree": 0}}, "PBE0-D3(BJ) against ωB97M-V": {"on_each_member's_sign": {"agree": 2, "disagree": 0}, "on_each_pair's_order": {"agree": 1, "disagree": 0}, "mean_difference": 3.1, "mean_absolute_difference_as_percent_of_the_mean_size": 3.2, "mean_absolute_difference_in_changes_between_members_as_percent_of_their_mean_size": 7.4}, "r²SCAN-D4 against ωB97M-V": {"on_each_member's_sign": {"agree": 2, "disagree": 0}, "on_each_pair's_order": {"agree": 1, "disagree": 0}, "mean_difference": -10.8, "mean_absolute_difference_as_percent_of_the_mean_size": 11.1, "mean_absolute_difference_in_changes_between_members_as_percent_of_their_mean_size": 7.2}, "LC-ωPBE-D3(BJ) against ωB97M-V": {"on_each_member's_sign": {"agree": 2, "disagree": 0}, "on_each_pair's_order": {"agree": 1, "disagree": 0}, "mean_difference": 3.25, "mean_absolute_difference_as_percent_of_the_mean_size": 3.3, "mean_absolute_difference_in_changes_between_members_as_percent_of_their_mean_size": 1.4}, "ωB97M-V in C-PCM against ωB97M-V": {"on_each_member's_sign": {"agree": 2, "disagree": 0}, "on_each_pair's_order": {"agree": 1, "disagree": 0}, "mean_difference": 10.1, "mean_absolute_difference_as_percent_of_the_mean_size": 10.4, "mean_absolute_difference_in_changes_between_members_as_percent_of_their_mean_size": 6.6}}}, {"quantity": "the path's highest free energy above the separate reactants at 25 °C, in kJ/mol", "methods_and_checks": ["Each cluster is a free molecule, whose name gives the bond that breaks after a dash, or as atoms 1 and 2 of its SMILES, and one step's rate isn't a film's etch rate. The functionals' values are def2-TZVPD single points by PySCF 2.15.1, in SMD water unless another continuum is named, on B3LYP-D4's structures, which a learned potential proposed, and with B3LYP-D4's vibrations. Any CCSD(T) is Psi4 1.11's DLPNO, with MP2's correction to the basis limit and ωB97M-V's solvation. The separate reactants are the cluster alone, and the etchant with its waters, each at 1 mol/L but for water, which is pure. Every method's barrier is along the path whose top is the lowest found by ωB97M-V, though it may start from a minimum beside that path, and every method's highest free energy is on that same path, which needn't be the lowest by the other methods. These calculations missed their check against measurements. ωB97M-V's barriers are 13 kJ/mol (17%) off on average for molecules in water, and order 49 of 53 clearly different pairs rightly, but its differences are about as far off as the measured ones are large. Against films' etch rates it's 27 kJ/mol (30%) off for Si, Ge and their compounds, and 44 (54%) too low for metals' oxides. It orders only 24 of 35 clear pairs of films rightly, and wrongly makes nitride faster than silica in dilute HF, and Ge slower than Si in H₂O₂."], "members": [{"member": "SiF₃–OSiH₃", "ωB97M-V": 58.2, "PBE0-D3(BJ)": 64.2, "r²SCAN-D4": 50.2, "LC-ωPBE-D3(BJ)": 60.9, "CCSD(T)": 74.8, "ωB97M-V in C-PCM": 65.7}, {"member": "Si(CH₃)₃–OSiH₃", "ωB97M-V": 136.5, "PBE0-D3(BJ)": 136.7, "r²SCAN-D4": 122.9, "LC-ωPBE-D3(BJ)": 140.3, "ωB97M-V in C-PCM": 149.2}], "agreement": {"margin": 4.0, "all methods": {"on_each_member's_sign": {"agree": 2, "disagree": 0}, "on_each_pair's_order": {"agree": 1, "disagree": 0}}, "PBE0-D3(BJ) against ωB97M-V": {"on_each_member's_sign": {"agree": 2, "disagree": 0}, "on_each_pair's_order": {"agree": 1, "disagree": 0}, "mean_difference": 3.1, "mean_absolute_difference_as_percent_of_the_mean_size": 3.2, "mean_absolute_difference_in_changes_between_members_as_percent_of_their_mean_size": 7.4}, "r²SCAN-D4 against ωB97M-V": {"on_each_member's_sign": {"agree": 2, "disagree": 0}, "on_each_pair's_order": {"agree": 1, "disagree": 0}, "mean_difference": -10.8, "mean_absolute_difference_as_percent_of_the_mean_size": 11.1, "mean_absolute_difference_in_changes_between_members_as_percent_of_their_mean_size": 7.2}, "LC-ωPBE-D3(BJ) against ωB97M-V": {"on_each_member's_sign": {"agree": 2, "disagree": 0}, "on_each_pair's_order": {"agree": 1, "disagree": 0}, "mean_difference": 3.25, "mean_absolute_difference_as_percent_of_the_mean_size": 3.3, "mean_absolute_difference_in_changes_between_members_as_percent_of_their_mean_size": 1.4}, "ωB97M-V in C-PCM against ωB97M-V": {"on_each_member's_sign": {"agree": 2, "disagree": 0}, "on_each_pair's_order": {"agree": 1, "disagree": 0}, "mean_difference": 10.1, "mean_absolute_difference_as_percent_of_the_mean_size": 10.4, "mean_absolute_difference_in_changes_between_members_as_percent_of_their_mean_size": 6.6}}}, {"quantity": "the free energy of the whole reaction with the neutral reagent, between separate molecules with no explicit water at 25 °C, in kJ/mol", "methods_and_checks": ["Each cluster is a free molecule, whose name gives the bond that breaks after a dash, or as atoms 1 and 2 of its SMILES, and one step's rate isn't a film's etch rate. The functionals' values are def2-TZVPD single points by PySCF 2.15.1, in SMD water unless another continuum is named, on B3LYP-D4's structures, which a learned potential proposed, and with B3LYP-D4's vibrations. Any CCSD(T) is Psi4 1.11's DLPNO, with MP2's correction to the basis limit and ωB97M-V's solvation. The separate reactants are the cluster alone, and the etchant with its waters, each at 1 mol/L but for water, which is pure.", "Against eight measured equilibria, ωB97M-V's net reactions are 28 kJ/mol (109%) too favourable for the four in which HF replaces a borate's OH, and 6 (47%) off on average for the rest."], "members": [{"member": "SiF₃–OSiH₃", "ωB97M-V": 42.6, "PBE0-D3(BJ)": 44.5, "r²SCAN-D4": 39.1, "LC-ωPBE-D3(BJ)": 48.2, "CCSD(T)": 43.8, "ωB97M-V in C-PCM": 42.5}, {"member": "Si(CH₃)₃–OSiH₃", "ωB97M-V": 20.1, "PBE0-D3(BJ)": 22.4, "r²SCAN-D4": 17.8, "LC-ωPBE-D3(BJ)": 24.7, "CCSD(T)": 21.1, "ωB97M-V in C-PCM": 21.1}], "agreement": {"margin": 4.0, "all methods": {"on_each_member's_sign": {"agree": 2, "disagree": 0}, "on_each_pair's_order": {"agree": 1, "disagree": 0}}, "PBE0-D3(BJ) against ωB97M-V": {"on_each_member's_sign": {"agree": 2, "disagree": 0}, "on_each_pair's_order": {"agree": 1, "disagree": 0}, "mean_difference": 2.1, "mean_absolute_difference_as_percent_of_the_mean_size": 6.7, "mean_absolute_difference_in_changes_between_members_as_percent_of_their_mean_size": 1.8}, "r²SCAN-D4 against ωB97M-V": {"on_each_member's_sign": {"agree": 2, "disagree": 0}, "on_each_pair's_order": {"agree": 1, "disagree": 0}, "mean_difference": -2.9, "mean_absolute_difference_as_percent_of_the_mean_size": 9.3, "mean_absolute_difference_in_changes_between_members_as_percent_of_their_mean_size": 5.3}, "LC-ωPBE-D3(BJ) against ωB97M-V": {"on_each_member's_sign": {"agree": 2, "disagree": 0}, "on_each_pair's_order": {"agree": 1, "disagree": 0}, "mean_difference": 5.1, "mean_absolute_difference_as_percent_of_the_mean_size": 16.3, "mean_absolute_difference_in_changes_between_members_as_percent_of_their_mean_size": 4.4}, "CCSD(T) against ωB97M-V": {"on_each_member's_sign": {"agree": 2, "disagree": 0}, "on_each_pair's_order": {"agree": 1, "disagree": 0}, "mean_difference": 1.1, "mean_absolute_difference_as_percent_of_the_mean_size": 3.5, "mean_absolute_difference_in_changes_between_members_as_percent_of_their_mean_size": 0.9}, "ωB97M-V in C-PCM against ωB97M-V": {"on_each_member's_sign": {"agree": 2, "disagree": 0}, "on_each_pair's_order": {"agree": 1, "disagree": 0}, "mean_difference": 0.45, "mean_absolute_difference_as_percent_of_the_mean_size": 1.8, "mean_absolute_difference_in_changes_between_members_as_percent_of_their_mean_size": 4.9}}}]}